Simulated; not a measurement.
{"stack_from_the_bottom_up": "Ag(111) | Cu(111)", "subject": "The electrical resistance and the adhesion of a clean, sharp join of two conductors, as at the floor of a via in a chip's wiring.", "series": ["Sharp joins with Ag(111) (what changes is the other conductor, and with it the match of the lattices)", "Sharp joins with Cu(111) (what changes is the other conductor, and with it the match of the lattices)"], "method": {"structure": "Plane-wave PAW r²SCAN in our DFT code, at 0 K, with a smooth cutoff centred on 450 eV and no spin–orbit coupling. The slab has 35 atoms and 22 Å², with vacuum beyond it and a dipole correction. Its crystals share one plane lattice, at which each bulk was relaxed along the normal. Each lead's outer planes keep that bulk's spacing, and the upper ones move as one block. The rest was relaxed with 36 k-points in the plane and 0.2 eV of Gaussian smearing, without spin.", "search": "The learned potentials PET-MAD-XS and PET-MAD proposed forms, in 360 relaxations and short anneals. Those varied each crystal's translation and twin, and the number of each lead's atoms at its face (by whole formula units), which come from or go to its bulk. 2 of 2 independent searches ended within 0.01 J/m² of PET-MAD's lowest. r²SCAN relaxed 6 forms, and the lowest that kept both leads' crystals whole is given. The faces, their terminations and orientation, and the repeat were chosen, and not searched. The interfaces were kept sharp, so mixing and reaction weren't tried.", "resistance": "Landauer transmission at zero bias between two semi-infinite perfect crystals, from plane-wave PAW DFT in our DFT code, in r²SCAN, PBEsol and LAK (the meta-GGA of Lebeda, Aschebrock and Kümmel), all on one structure. The junction's potential comes from a slab of 67 atoms, with about 15 Å or more of each crystal, k-points that span 38 Å or more, a Gaussian smearing of 0.1 eV and no search for lower electronic states. Each crystal's potential comes from a bulk run of its own. The plane waves fade out smoothly around 450 eV in r²SCAN, 360 eV in PBEsol and 570 eV in LAK. The conductance per area, G, is averaged over the electrons' energies at 300 K, with the atoms at rest, and is summed over 244 inequivalent k-points in r²SCAN, on a fixed mesh of 22×22. With G₁ and G₂ the perfect crystals' ballistic conductances, the specific resistance is 1/G − (1/G₁ + 1/G₂)/2, a formula that takes the arriving electrons' directions to be randomised. 1 fΩ m² is 10⁻¹⁵ Ω m².", "adhesion": "The work of adhesion parts two materials. A bare lead is left with a perfect, pure face, for which any atoms come from or go to its bulk. Each half keeps the stack's plane lattice, and was shaken and relaxed by r²SCAN, with no search for reconstructions. The energies are single points with 80 k-points and 0.15 eV of smearing, extrapolated to none, each with a search for lower electronic states, which tries other magnetic orders in r²SCAN only. PBEsol and RPBE use r²SCAN's structures, scaled evenly to their own mean volume of the two leads."}, "checks_and_errors": {"resistance": "This method missed its lab check. On sharp joins of 27 pairs of elemental metals, the main method differed from the resistances measured in cold, mostly sputtered multilayers by a factor of 1.8 on average, with 16 too high, and several off by over threefold. A magnet counted by a quarter of the sum of its two spins' resistances. Without the 4 pairs that mix most in those samples the mean factor was 1.6. Where two pairs' measurements differ by over 75%, it ordered them rightly 83% of the time. Through a layer of h-BN it was many orders of magnitude under the one measurement, whose transferred sheet may not have been in clean contact. We found no usable measurement for a conducting liner, a residue or a compound's join. As a second code, SIESTA with TBtrans repeated 88 of our smaller junctions in PBEsol, on the same structures and by the same formula. Of those, 53 had a liner or residue, and 81 were drawn at random. It gave no result on 2 more. It hadn't finished 2 more. Our DFT code's whole resistance differed from SIESTA's by a median 1.9%, and by at most 17%.", "adhesion": "Works of adhesion missed our lab check, on 12 similar pairs, nearly all with Cu. Clean cells at 0 K differed from the measurements, most of which were made hot, by 99% of their size on average (10 too high).", "our_tests_of_these_stacks": "In 12 stacks, longer leads with refined k-points moved the resistance by under 4%, but by 9% through graphene. In eight, denser k-points moved the work by under 1%. Relaxing 4 Å more of each lead moved the work by up to 3%, and the resistance by up to 4% in six joins and by 5, 9 and 21% through three crystalline films. In 12 joins drawn at random, a search of twice the effort from another seed found a form over 0.01 J/m² lower once, by 0.02 J/m². Another orientation can change both values far more.", "limits": "A real join is often rough, mixed or contaminated. A small repeat has no widely spaced misfit dislocations, and fixes the crystals' orientation and strain."}, "layers_in_r²SCAN": {"lower Ag": {"crystal": "fcc", "surface_cells": 3, "principal_strains_in_the_plane_percent": [0.3, 0.3], "strain_along_the_normal_percent": -0.3}, "upper Cu": {"crystal": "fcc", "surface_cells": 4, "principal_strains_in_the_plane_percent": [-0.3, -0.3], "strain_along_the_normal_percent": 0.2, "least_angle_between_its_closest_rows_and_those_of_the_crystal_below_deg": 30}, "atoms_added_to_the_lower_and_the_upper_lead's_perfect_face": [0, 0]}, "resistance": {"by_method": {"r²SCAN": {"specific_resistance_fOhm_m2": 0.248, "conductance_per_fOhm_m2": 0.7842, "perfect_crystal's_ballistic_conductance_per_fOhm_m2": {"lower Ag": 0.867, "upper Cu": 1.11}, "percent_of_channels_reflected": {"lower Ag": 9.59, "upper Cu": 29.4}, "percent_that_must_reflect_for_want_of_a_channel_at_the_same_wavevector_of_this_cell": {"lower Ag": 0.0, "upper Cu": 22.0}, "change_in_the_resistance_on_every_other_k_point_percent": -2.4}, "PBEsol": {"specific_resistance_fOhm_m2": 0.238, "conductance_per_fOhm_m2": 0.7875, "perfect_crystal's_ballistic_conductance_per_fOhm_m2": {"lower Ag": 0.86, "upper Cu": 1.11}, "percent_of_channels_reflected": {"lower Ag": 8.41, "upper Cu": 29.1}, "percent_that_must_reflect_for_want_of_a_channel_at_the_same_wavevector_of_this_cell": {"lower Ag": 0.0, "upper Cu": 23.0}, "change_in_the_resistance_on_every_other_k_point_percent": -1.8}, "LAK": {"specific_resistance_fOhm_m2": 0.262, "conductance_per_fOhm_m2": 0.7774, "perfect_crystal's_ballistic_conductance_per_fOhm_m2": {"lower Ag": 0.871, "upper Cu": 1.11}, "percent_of_channels_reflected": {"lower Ag": 10.7, "upper Cu": 29.9}, "percent_that_must_reflect_for_want_of_a_channel_at_the_same_wavevector_of_this_cell": {"lower Ag": 0.0, "upper Cu": 22.0}, "change_in_the_resistance_on_every_other_k_point_percent": -3.2}}, "range_across_methods_as_percent_of_their_mean": 9.5, "what_it_adds_to_a_via_of_10_by_10_nm_in_r²SCAN_ohm": 2.48, "specific_resistance_if_the_join_scattered_every_electron_at_random_from_r²SCAN's_leads_fOhm_m2": 1.03}, "adhesion": {"lower Ag | upper Cu": {"work_of_adhesion_J_m2": {"r²SCAN": 2.04, "PBEsol": 2.21, "RPBE": 1.32}, "work_functions_of_the_parted_faces_in_r²SCAN_eV": {"lower half": 4.4, "upper half": 4.86}}}, "other_low_forms": [{"r²SCAN_energy_over_the_given_form_J_m2": 0.003, "r²SCAN_specific_resistance_fOhm_m2": 0.249}], "bonds_and_charges_in_r²SCAN": {"lower Ag | upper Cu": {"spacing_of_the_two_first_layers_A": 2.35, "their_ranges_of_heights_A": [0.09, 0.13], "pairs_of_the_two_materials": {"Ag-Cu": {"shortest_A": 2.51, "within_3.32_A": {"per_nm2": 31.8, "mean_A": 2.69}}}, "atoms_at_the_interface": {"lower Ag": {"Ag": {"atoms": 3, "mean_bader_charge_e": -0.01}}, "upper Cu": {"Cu": {"atoms": 4, "mean_bader_charge_e": 0.0}}}}, "the leads' deeper relaxed planes": {"lower Ag": {"Ag": {"atoms": 6, "mean_bader_charge_e": 0.0}}, "upper Cu": {"Cu": {"atoms": 8, "mean_bader_charge_e": 0.01}}}, "net_bader_charge_e_per_nm2": {"lower Ag": -0.2, "upper Cu": 0.2}}, "structure": {"about": "The relaxed slab. Its first 6 atoms and its next 8 are perfect crystal, which the lower and the upper lead continue.", "cell_A": [[5.0422, 0.0, 0.0], [-2.5211, 4.3667, 0.0], [0.0, 0.0, 34.0]], "atoms_A": [["Ag", -0.84, 1.456, 8.864], ["Ag", 1.681, 0.0, 8.864], ["Ag", 1.681, 2.911, 8.864], ["Ag", -1.681, 2.911, 6.5], ["Ag", 0.84, 1.456, 6.5], ["Ag", 3.361, 0.0, 6.5], ["Cu", -0.826, 1.465, 24.484], ["Cu", 1.695, 1.465, 24.484], ["Cu", 0.435, 3.648, 24.484], ["Cu", -2.086, 3.648, 24.484], ["Cu", 2.956, 0.737, 26.553], ["Cu", 0.435, 0.737, 26.553], ["Cu", -0.826, 2.92, 26.553], ["Cu", 1.695, 2.92, 26.553], ["Ag", -0.814, 1.465, 15.881], ["Ag", 1.706, 0.011, 15.97], ["Ag", 1.706, 2.922, 15.968], ["Ag", -1.661, 2.928, 13.574], ["Ag", 0.876, 1.463, 13.574], ["Ag", 3.381, -0.002, 13.574], ["Ag", 0.019, 0.004, 11.213], ["Ag", 0.019, 2.914, 11.213], ["Ag", 2.542, 1.459, 11.213], ["Cu", -2.084, 3.665, 18.259], ["Cu", 0.437, 3.662, 18.26], ["Cu", 1.699, 1.476, 18.26], ["Cu", -0.824, 1.481, 18.394], ["Cu", 1.697, 2.934, 20.33], ["Cu", -0.825, 2.946, 20.367], ["Cu", 0.446, 0.746, 20.367], ["Cu", 2.948, 0.745, 20.367], ["Cu", 0.438, 2.198, 22.421], ["Cu", 2.954, 2.197, 22.421], ["Cu", 4.217, 0.01, 22.421], ["Cu", 1.696, 0.013, 22.433]]}, "run_times": ["r²SCAN relaxation of a bulk crystal, in our DFT code, 2 runs (1 atoms): 5 to 7 s each on 8 vCPUs (AMD EPYC).", "r²SCAN relaxation of the bulk crystals on their common plane lattice, in our DFT code (1 atoms): 42 s on 16 vCPUs (Intel Xeon).", "search for the stack's forms with the learned potentials PET-MAD-XS and PET-MAD, 2 runs (35 atoms): 135 to 173 s each on 16 vCPUs (AMD EPYC).", "r²SCAN relaxation of the stack, in our DFT code, 6 runs (34 to 35 atoms): 67 to 249 s each on 16 vCPUs (AMD EPYC, Intel Xeon, Intel Xeon Platinum 8488C).", "r²SCAN single point of a strained bulk crystal, in our DFT code (1 atoms): 39 s on 16 vCPUs (Intel Xeon).", "r²SCAN single point, in our DFT code, 4 runs (15 to 35 atoms): 106 to 517 s each on 16 vCPUs (AMD EPYC, Intel Xeon, Intel Xeon Platinum 8488C).", "r²SCAN relaxation of one of the parted halves, in our DFT code, 2 runs (15 to 20 atoms): 16 to 111 s each on 16 vCPUs (AMD EPYC, Intel Xeon).", "PBEsol relaxation of a bulk crystal, in our DFT code, 2 runs (1 atoms): 5 to 8 s each on 8 vCPUs (AMD EPYC).", "PBEsol single point, in our DFT code, 3 runs (15 to 35 atoms): 54 to 140 s each on 16 vCPUs (AMD EPYC, Intel Xeon).", "RPBE relaxation of a bulk crystal, in our DFT code, 2 runs (1 atoms): 5 to 7 s each on 8 vCPUs (AMD EPYC).", "RPBE single point, in our DFT code, 3 runs (15 to 35 atoms): 51 to 163 s each on 16 vCPUs (AMD EPYC, Intel Xeon).", "r²SCAN transmission in our DFT code, 2 runs (67 atoms): 580 to 635 s each on 16 vCPUs (Intel Xeon).", "PBEsol transmission in our DFT code (67 atoms): 610 s on 16 vCPUs (Intel Xeon).", "LAK transmission in our DFT code (67 atoms): 1,301 s on 16 vCPUs (Intel Xeon)."]}